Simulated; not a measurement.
{"formula": "Na3BaSr2Sb2As", "space_group": "Amm2", "property": "relaxed structure and formation energy", "method": {"name": "r²SCAN+rVV10", "program": "dft"}, "notes": ["A learned potential took the relaxation's first steps, and DFT finished it. No distortion of lower symmetry was looked for, except any that an order of spins or orbitals brings, so the crystal may be unstable against one.", "The values with spin–orbit coupling rest on a further run, with no atom moved. All the others leave it out.", "The hull is built from a list of measured and predicted phases of these elements, in the same method. Most of those were relaxed by a learned potential and then loosely by DFT, which in a few left the potential's cell as it was.", "A label such as Na1 counts that element's sites, in the structure's order.", "Our list of phases has no other structure of this formula, so none was compared.", "The gap in r²SCAN+rVV10 is typically 20 to 30% too narrow, by our tests."], "structure": {"cell": {"a": 4.828, "b": 14.314, "c": 8.109}, "sites": [["Na", "2a", 0, 0, 0], ["Na", "4d", 0, 0.1173, 0.3503], ["Ba", "2b", 0.5, 0, 0.6416], ["Sr", "4e", 0.5, 0.2006, 0.0358], ["Sb", "4d", 0, 0.1715, 0.7377], ["As", "2b", 0.5, 0, 0.2261]], "relaxed_in": "r²SCAN+rVV10", "before_relaxation": {"source": "a calculated one from the Open Quantum Materials Database", "space_group": "Amm2", "cell": {"a": 4.835, "b": 14.393, "c": 8.154}, "sites": [["Na", "2a", 0, 0, 0], ["Na", "4d", 0, 0.1173, 0.3499], ["Ba", "2b", 0.5, 0, 0.6411], ["Sr", "4e", 0.5, 0.2004, 0.0358], ["Sb", "4d", 0, 0.1717, 0.7375], ["As", "2b", 0.5, 0, 0.2263]]}}, "values": {"formation_energy_eV_per_atom": -1.041, "energy_above_hull_meV_per_atom": 16, "cohesive_energy_eV_per_atom": 3.06, "band_gap_eV": 1.4, "gap_is_direct": true, "least_direct_gap_eV": 1.4, "density_g_per_cm3": 4.15, "volume_Å3_per_atom": 31.13, "magnetic_order": "none", "formation_energy_with_spin_orbit_eV_per_atom": -1.042, "band_gap_with_spin_orbit_eV": 1.32, "least_direct_gap_with_spin_orbit_eV": 1.32, "dimensions_of_bonding": 3, "is_polar": true, "nearest_neighbours_Å": {"Na–As": 3.03, "Na–Sb": 3.16, "Sr–As": 3.26, "Ba–As": 3.37}, "neighbours": {"Na1": "2 As at 3.03 Å and 2 Sb at 3.25 Å", "Na2": "2 As at 3.11 Å and 2 Sb at 3.16 and 3.24 Å", "Ba": "1 As at 3.37 Å and 4 Sb at 3.53 Å", "Sr": "1 As at 3.26 Å and 4 Sb at 3.44 Å", "Sb": "3 Na (1 at 3.16, 1 at 3.24 and 1 at 3.25 Å), 4 Sr at 3.44 Å and 2 Ba at 3.53 Å", "As": "6 Na (2 at 3.03 and 4 at 3.11 Å), 2 Sr at 3.26 Å and 1 Ba at 3.37 Å"}, "shortest_distances_of_other_pairs_Å": {"Na–Na": 3.3, "Na–Sr": 3.71, "Na–Ba": 3.77}, "lowest_mixture_of_other_formulas": [{"formula": "NaSrAs", "space_group": "P-62m", "share_of_atoms": 0.333, "formation_energy_eV_per_atom": -1.074, "structure_is_from": "the Materials Project"}, {"formula": "NaBaSb", "space_group": "P-62m", "share_of_atoms": 0.333, "formation_energy_eV_per_atom": -1.067, "structure_is_by_analogy": true}, {"formula": "NaSrSb", "space_group": "P-62m", "share_of_atoms": 0.333, "formation_energy_eV_per_atom": -1.029, "structure_is_by_analogy": true}], "energy_above_that_mixture_meV_per_atom": 16}, "notes_on_the_results": {"notes": ["The formation energy is relative to bcc Na, bcc Ba, fcc Sr (ferromagnetic in r²SCAN+rVV10, unlike the real metal; the moments lower that metal by about 8 meV per Sr atom), rhombohedral Sb and grey As.", "No moments survive from a start with parallel spins.", "The band gap is direct, at Γ."], "on_the_method": {"known_error": "On compounds with a large volume per atom in our tests, it missed measured formation enthalpies by 0.06 eV per atom and volumes by 1.7% on average. Its competing phases and elements may have used any of our builds. Put on one zero, their energies agreed within 0.13 meV per atom in nine of ten, but about one magnetic run in fifty ended in another state."}}, "run_times": {"relaxation_and_ground_state": ["The learned potential PET-MAD, first guess at the structure, which DFT may not use (9 atoms): 15 s on 4 vCPUs (Intel Xeon).", "r²SCAN+rVV10 single point, 3 runs (9 atoms): from 5 s (24 k-points) to 31 s (144 k-points) on 4 vCPUs, summing to 63 s.", "r²SCAN+rVV10 relaxation (9 atoms, 45 k-points, 5 steps): 33 s on 4 vCPUs (Intel Xeon).", "r²SCAN+rVV10 single point with band energies (9 atoms, 45 k-points, bands at 64 k-points): 9 s on 16 vCPUs (Intel Xeon).", "r²SCAN+rVV10 single point with band energies (9 atoms, 45 k-points, bands at 4 k-points): 7 s on 4 vCPUs (AMD EPYC).", "r²SCAN+rVV10+SOC single point with band energies (9 atoms, 24 k-points, bands at 11 k-points): 18 s on 16 vCPUs (Intel Xeon).", "Together these used 15 vCPU-minutes."]}}